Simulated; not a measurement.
{"series": "Single H atoms in oxygen vacancies in amorphous In–Ta oxide (In:Ta = 5:1)", "what_changes": "the site, named by the metals about the O that was taken out", "about": "These values are gathered from the members' own records, and the series may have further members that aren't given here. A pair of members is compared in the methods that have both. The methods disagree on it if two put it in opposite orders, each by more than any stated margin, and it's otherwise too close to tell if one is within that margin. Signs are counted likewise. A percentage is null where the mean size is within the margin. Agreement between methods doesn't show that they're right.", "quantities": [{"quantity": "the level (+1/−1) from the conduction edge, in eV"}, {"quantity": "the level (+1/−1) from the conduction edge once each charge has made the most downhill of its lowest few hops, if any, in eV"}, {"quantity": "the formation energy at charge +1, in eV"}, {"quantity": "the formation energy at charge −1, in eV"}, {"quantity": "the energy of filling the same site's vacancy from H₂, from charge 0 to +1, for each H and with electrons at the conduction edge, in eV"}, {"quantity": "the energy of filling the same site's vacancy from H₂, from charge +2 to +1, for each H and with electrons at the conduction edge, in eV"}, {"quantity": "the barrier of the lowest hop found at charge +1 (H moves among the metals), in eV", "methods_and_checks": ["Plane-wave PAW DFT, in periodic amorphous cells of 52 to 72 metal atoms that a learned potential quenched and r²SCAN relaxed. r²SCAN found the structures, and the hybrids are single points there. DD-PBE0 has 1/ε∞ of exact exchange, and HISS is a double range-separated hybrid. \"HSE06, relaxed\" is no single point, but has each structure converged again in HSE06. At each charge DFT relaxed starting structures about the site, and for a full shell that stayed there a learned potential proposed more. The lowest form at the site was taken, which needn't be the lowest in the cell. Where hops were searched, it then settled, step by step, into any lower minimum that it reaches with its electrons kept, either over less than 0.2 eV or, if that minimum is no hop away, by a way no higher than its lowest hop. Values are for the settled form unless they say otherwise. No search was made for single electrons on one or two Ta ions, which r²SCAN may not hold. Only forms with the H on metal were searched, and a hydroxyl beside trapped electrons may lie lower, as one did by 1.1 eV in r²SCAN in a cell of amorphous SnO₂. Further electrons count as the defect's if a metal within 4.2 Å of the H has a good share of them, so their trap may be a new bond beside it. Some starts at −1 moved metals, an O or the H by 1 to 3 Å to make room for one, and how fast such a form arises is unknown. The learned potential followed up only the first round of those starts, and only where that gave a new or lower form. A hop moves an O or H by over 1.5 Å to another site, or changes what an H is bonded to. It keeps any trapped electrons at every minimum and saddle on its way, and in r²SCAN has a barrier back of at least 0.15 eV. Its barrier is r²SCAN's highest saddle over the start, with no zero-point energy or correction for images. Where it has several, those within 0.1 eV of that one were tested too, and some lower ones, as where its prefactor is large. Its rate adds the waiting time over any of them that lengthens the wait by a quarter or more in some method. An untested one may still be the slowest. A rate is along that one way, and counts no time in any minimum but the start. A hop's end may fall further. A single hop may be undone, so these aren't the activation energies of diffusion. A hop is a site's lowest of its sort in r²SCAN, even where the defect would sooner ionise. A site has no value where none of that sort was converged, and may have none where its search suggests a lower one, so those that have one needn't be typical. Nor has it one in a method in which the hop is shallow, with a filled level at its start or a counted saddle over the conduction edge or within 0.3 eV of it. A random sample of defects was repeated, across some tens of amorphous oxides of In or Sn with various other cations. Against the RPA at the same structures, 227 barriers differed by 14% of their mean in r²SCAN, 8% in HSE06, 7% in DD-PBE0 and 18% in HISS (root mean squares). On average r²SCAN's were 7% lower, and HISS's 7% higher. The following tests are of the same methods in amorphous In–Ga–Zn oxides, and not in this film. Converged again in cells eight times as large, in r²SCAN at the lower cutoff, 61 barriers moved by 0.10 eV (root mean square; 12% of their mean), and most where the defect rearranges the film widely. Nine more had saddles whose filled level lay over r²SCAN's conduction edge or within 0.3 eV of it, and at least four of those ionised. Even with their electrons kept at the defect, the nine fell by 25% on average (17% in HSE06 at those structures), and two by over 75%. Nothing that this method gives for defects in this film has been checked against measurements. Against six measured amorphous oxides with Sn or Mg, HSE06's gaps were on average 31% too narrow, and HISS's and DD-PBE0's 12 and 15% off (root mean squares). What follows is of the same method in oxides of In, Ga and Zn alone. We found no measured barrier or rate that is known to be this defect's, so these values are unchecked. Models of films' anneals and transistors' drift that were built on like calculations have missed their tests against measurements."], "members": [{"member": "cell 1, site 140 (In2Ta)", "r²SCAN": 0.66, "HSE06": 0.72, "DD-PBE0": 0.71, "HISS": 0.79, "HSE06, relaxed": 0.72}, {"member": "cell 2, site 88 (In3)", "r²SCAN": 1.66, "HSE06": 1.66, "DD-PBE0": 1.67, "HISS": 1.77, "HSE06, relaxed": 1.64}, {"member": "cell 4, site 99 (In3Ta)", "note": "In r²SCAN it would probably ionise first.", "r²SCAN": 1.38, "HSE06": 1.44, "DD-PBE0": 1.44, "HISS": 1.56, "HSE06, relaxed": 1.45}, {"member": "cell 5, site 101 (In2Ta)", "r²SCAN": 1.52, "HSE06": 1.6, "DD-PBE0": 1.6, "HISS": 1.76, "HSE06, relaxed": 1.62}, {"member": "cell 6, site 86 (In2Ta)", "note": "Its defect led to a lower form of the cell.", "r²SCAN": 0.61, "HSE06": 0.5, "DD-PBE0": 0.51, "HISS": 0.43, "HSE06, relaxed": 0.48}], "agreement": {"margin": 0.05, "all methods": {"on_each_member's_sign": {"agree": 5, "disagree": 0}, "on_each_pair's_order": {"agree": 8, "disagree": 0, "too_close_to_tell": 2}}, "HSE06 against r²SCAN": {"on_each_member's_sign": {"agree": 5, "disagree": 0}, "on_each_pair's_order": {"agree": 9, "disagree": 0, "too_close_to_tell": 1}, "mean_difference": 0.018, "mean_absolute_difference_as_percent_of_the_mean_size": 5.3, "mean_absolute_difference_in_changes_between_members_as_percent_of_their_mean_size": 14.9}, "DD-PBE0 against r²SCAN": {"on_each_member's_sign": {"agree": 5, "disagree": 0}, "on_each_pair's_order": {"agree": 9, "disagree": 0, "too_close_to_tell": 1}, "mean_difference": 0.02, "mean_absolute_difference_as_percent_of_the_mean_size": 5.1, "mean_absolute_difference_in_changes_between_members_as_percent_of_their_mean_size": 13.9}, "HISS against r²SCAN": {"on_each_member's_sign": {"agree": 5, "disagree": 0}, "on_each_pair's_order": {"agree": 8, "disagree": 0, "too_close_to_tell": 2}, "mean_difference": 0.096, "mean_absolute_difference_as_percent_of_the_mean_size": 14.4, "mean_absolute_difference_in_changes_between_members_as_percent_of_their_mean_size": 30.7}, "HSE06, relaxed against r²SCAN": {"on_each_member's_sign": {"agree": 5, "disagree": 0}, "on_each_pair's_order": {"agree": 8, "disagree": 0, "too_close_to_tell": 2}, "mean_difference": 0.016, "mean_absolute_difference_as_percent_of_the_mean_size": 6.5, "mean_absolute_difference_in_changes_between_members_as_percent_of_their_mean_size": 18.6}}}, {"quantity": "the barrier of the lowest hop found at charge +1 (from H on metal to a hydroxyl), in eV", "methods_and_checks": ["Plane-wave PAW DFT, in periodic amorphous cells of 52 to 72 metal atoms that a learned potential quenched and r²SCAN relaxed. r²SCAN found the structures, and the hybrids are single points there. DD-PBE0 has 1/ε∞ of exact exchange, and HISS is a double range-separated hybrid. \"HSE06, relaxed\" is no single point, but has each structure converged again in HSE06. At each charge DFT relaxed starting structures about the site, and for a full shell that stayed there a learned potential proposed more. The lowest form at the site was taken, which needn't be the lowest in the cell. Where hops were searched, it then settled, step by step, into any lower minimum that it reaches with its electrons kept, either over less than 0.2 eV or, if that minimum is no hop away, by a way no higher than its lowest hop. Values are for the settled form unless they say otherwise. No search was made for single electrons on one or two Ta ions, which r²SCAN may not hold. Only forms with the H on metal were searched, and a hydroxyl beside trapped electrons may lie lower, as one did by 1.1 eV in r²SCAN in a cell of amorphous SnO₂. Further electrons count as the defect's if a metal within 4.2 Å of the H has a good share of them, so their trap may be a new bond beside it. Some starts at −1 moved metals, an O or the H by 1 to 3 Å to make room for one, and how fast such a form arises is unknown. The learned potential followed up only the first round of those starts, and only where that gave a new or lower form. A hop moves an O or H by over 1.5 Å to another site, or changes what an H is bonded to. It keeps any trapped electrons at every minimum and saddle on its way, and in r²SCAN has a barrier back of at least 0.15 eV. Its barrier is r²SCAN's highest saddle over the start, with no zero-point energy or correction for images. Where it has several, those within 0.1 eV of that one were tested too, and some lower ones, as where its prefactor is large. Its rate adds the waiting time over any of them that lengthens the wait by a quarter or more in some method. An untested one may still be the slowest. A rate is along that one way, and counts no time in any minimum but the start. A hop's end may fall further. A single hop may be undone, so these aren't the activation energies of diffusion. A hop is a site's lowest of its sort in r²SCAN, even where the defect would sooner ionise. A site has no value where none of that sort was converged, and may have none where its search suggests a lower one, so those that have one needn't be typical. Nor has it one in a method in which the hop is shallow, with a filled level at its start or a counted saddle over the conduction edge or within 0.3 eV of it. A random sample of defects was repeated, across some tens of amorphous oxides of In or Sn with various other cations. Against the RPA at the same structures, 227 barriers differed by 14% of their mean in r²SCAN, 8% in HSE06, 7% in DD-PBE0 and 18% in HISS (root mean squares). On average r²SCAN's were 7% lower, and HISS's 7% higher. The following tests are of the same methods in amorphous In–Ga–Zn oxides, and not in this film. Converged again in cells eight times as large, in r²SCAN at the lower cutoff, 61 barriers moved by 0.10 eV (root mean square; 12% of their mean), and most where the defect rearranges the film widely. Nine more had saddles whose filled level lay over r²SCAN's conduction edge or within 0.3 eV of it, and at least four of those ionised. Even with their electrons kept at the defect, the nine fell by 25% on average (17% in HSE06 at those structures), and two by over 75%. Nothing that this method gives for defects in this film has been checked against measurements. Against six measured amorphous oxides with Sn or Mg, HSE06's gaps were on average 31% too narrow, and HISS's and DD-PBE0's 12 and 15% off (root mean squares). What follows is of the same method in oxides of In, Ga and Zn alone. We found no measured barrier or rate that is known to be this defect's, so these values are unchecked. Models of films' anneals and transistors' drift that were built on like calculations have missed their tests against measurements."], "members": [{"member": "cell 1, site 140 (In2Ta)", "r²SCAN": 1.46, "HSE06": 1.62, "DD-PBE0": 1.62, "HISS": 1.94, "HSE06, relaxed": 1.58}, {"member": "cell 2, site 88 (In3)", "r²SCAN": 0.96, "HSE06": 0.98, "DD-PBE0": 0.99, "HISS": 1.16, "HSE06, relaxed": 0.98}, {"member": "cell 3, site 99 (In4)", "r²SCAN": 1.16, "HSE06": 1.1, "DD-PBE0": 1.11, "HISS": 1.21, "HSE06, relaxed": 1.13}, {"member": "cell 4, site 99 (In3Ta)", "note": "In r²SCAN it would probably ionise first.", "r²SCAN": 1.22, "HSE06": 1.08, "DD-PBE0": 1.09, "HISS": 1.09, "HSE06, relaxed": 1.09}, {"member": "cell 5, site 101 (In2Ta)", "r²SCAN": 1.01, "HSE06": 1.05, "DD-PBE0": 1.06, "HISS": 1.26, "HSE06, relaxed": 1.04}, {"member": "cell 6, site 86 (In2Ta)", "note": "Its defect led to a lower form of the cell.", "r²SCAN": 1.44, "HSE06": 1.43, "DD-PBE0": 1.44, "HISS": 1.62, "HSE06, relaxed": 1.45}], "agreement": {"margin": 0.05, "all methods": {"on_each_member's_sign": {"agree": 6, "disagree": 0}, "on_each_pair's_order": {"agree": 8, "disagree": 3, "too_close_to_tell": 4}}, "HSE06 against r²SCAN": {"on_each_member's_sign": {"agree": 6, "disagree": 0}, "on_each_pair's_order": {"agree": 10, "disagree": 0, "too_close_to_tell": 5}, "mean_difference": 0.00167, "mean_absolute_difference_as_percent_of_the_mean_size": 5.9, "mean_absolute_difference_in_changes_between_members_as_percent_of_their_mean_size": 47.5}, "DD-PBE0 against r²SCAN": {"on_each_member's_sign": {"agree": 6, "disagree": 0}, "on_each_pair's_order": {"agree": 10, "disagree": 0, "too_close_to_tell": 5}, "mean_difference": 0.01, "mean_absolute_difference_as_percent_of_the_mean_size": 5.8, "mean_absolute_difference_in_changes_between_members_as_percent_of_their_mean_size": 46.2}, "HISS against r²SCAN": {"on_each_member's_sign": {"agree": 6, "disagree": 0}, "on_each_pair's_order": {"agree": 8, "disagree": 3, "too_close_to_tell": 4}, "mean_difference": 0.172, "mean_absolute_difference_as_percent_of_the_mean_size": 17.8, "mean_absolute_difference_in_changes_between_members_as_percent_of_their_mean_size": 95.3}, "HSE06, relaxed against r²SCAN": {"on_each_member's_sign": {"agree": 6, "disagree": 0}, "on_each_pair's_order": {"agree": 11, "disagree": 0, "too_close_to_tell": 4}, "mean_difference": 0.00333, "mean_absolute_difference_as_percent_of_the_mean_size": 4.7, "mean_absolute_difference_in_changes_between_members_as_percent_of_their_mean_size": 37.4}}}]}